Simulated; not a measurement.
{"series": "Knocking F, kicked with any ligands of its own, off α-cristobalite SiO₂(101) with 4.9 F per nm², along the normal, after a modification (added HF)", "what_changes": "the coverage, and with it the site", "about": "These values are gathered from the members' own records, and the series may have further members that aren't given here. A pair of members is compared in the methods that have both. The methods disagree on it if two put it in opposite orders, each by more than any stated margin, and it's otherwise too close to tell if one is within that margin. Signs are counted likewise. A percentage is null where the mean size is within the margin. Agreement between methods doesn't show that they're right.", "quantities": [{"quantity": "the least kick that takes it off, in eV", "methods_and_checks": ["Molecular dynamics in r²SCAN in VASP, on few k-points, with each threshold found to within 3%. Where surfaces are compared, each has one site, chosen for its few bonds to the host, and beside a foreign atom if any is. It needn't be the easiest site. A group's atoms all get the same velocity, and the threshold for a recoil of just one of them could be quite different. A sample was searched again in other functionals. Three thresholds in r²SCAN were checked against electron-beam damage. A threshold's largest part is the energy to free an atom, which was checked by 24 elements' cohesive energies, without zero-point or spin–orbit terms. In r²SCAN those are a mean of 0.36 eV (6%) off, and the differences between elements 0.51 eV (25%), of which 94% have the right sign. The three thresholds meet the marks that were set beforehand, and those differences miss theirs, of 20%. Neither check has a surface of this sort, so it's unchecked."], "members": [{"member": "none: F from atom 100, with 1 bond to Si", "r²SCAN": 8.18}, {"member": "8 in the cell, or 4.9 per nm²: HF from atom 93, with 0 bonds to the rest", "note": "Its own record lists doubts.", "r²SCAN": 1.09}]}, {"quantity": "the frozen removal energy, in eV", "methods_and_checks": ["In VASP, on few k-points. The energy to take the kicked atoms far away with every atom frozen, theirs and the slab's, as single points on the r²SCAN structure. The slab and the free atoms are each neutral, and each the lowest that a few starting spins led to. The other methods start from r²SCAN's electronic states, and only rVV10 has long-range dispersion. Nothing relaxes, so it's more than a desorption energy. It can't be measured."], "members": [{"member": "none: F from atom 100, with 1 bond to Si", "r²SCAN": 7.06, "r²SCAN+rVV10": 7.1, "PBEsol": 7.38, "RPBE": 6.74, "HSE06": 6.93}, {"member": "8 in the cell, or 4.9 per nm²: HF from atom 93, with 0 bonds to the rest", "note": "Its own record lists doubts.", "r²SCAN": 1.1, "r²SCAN+rVV10": 1.2, "PBEsol": 1.08, "RPBE": 0.65, "HSE06": 0.97}], "agreement": {"margin": 0.1, "all methods": {"on_each_member's_sign": {"agree": 2, "disagree": 0}, "on_each_pair's_order": {"agree": 1, "disagree": 0}}, "r²SCAN+rVV10 against r²SCAN": {"on_each_member's_sign": {"agree": 2, "disagree": 0}, "on_each_pair's_order": {"agree": 1, "disagree": 0}, "mean_difference": 0.07, "mean_absolute_difference_as_percent_of_the_mean_size": 1.7, "mean_absolute_difference_in_changes_between_members_as_percent_of_their_mean_size": 1.0}, "PBEsol against r²SCAN": {"on_each_member's_sign": {"agree": 2, "disagree": 0}, "on_each_pair's_order": {"agree": 1, "disagree": 0}, "mean_difference": 0.15, "mean_absolute_difference_as_percent_of_the_mean_size": 4.2, "mean_absolute_difference_in_changes_between_members_as_percent_of_their_mean_size": 5.7}, "RPBE against r²SCAN": {"on_each_member's_sign": {"agree": 2, "disagree": 0}, "on_each_pair's_order": {"agree": 1, "disagree": 0}, "mean_difference": -0.385, "mean_absolute_difference_as_percent_of_the_mean_size": 9.4, "mean_absolute_difference_in_changes_between_members_as_percent_of_their_mean_size": 2.2}, "HSE06 against r²SCAN": {"on_each_member's_sign": {"agree": 2, "disagree": 0}, "on_each_pair's_order": {"agree": 1, "disagree": 0}, "mean_difference": -0.13, "mean_absolute_difference_as_percent_of_the_mean_size": 3.2, "mean_absolute_difference_in_changes_between_members_as_percent_of_their_mean_size": 0.0}}}]}